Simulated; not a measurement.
{"formula": "MgGaN", "space_group": "P4/nmm", "property": "lattice thermal conductivity", "of": {"temperature_K": 600}, "method": {"name": "the phonons' Boltzmann equation with three-phonon, four-phonon and isotope scattering but none by electrons, and wave-like tunnelling between branches, on forces from r²SCAN", "program": "The DFT code, phono3py 4.13 and FourPhonon 1.3, with our own scripts for the force constants", "known_error": "In our test on six metals, against the lattice's part in published calculations that have the electrons' scattering, three came within 15% and three were about 2 to 4 times too high, and four carbides and nitrides that we checked for their high values were 4 to 9 times too high."}, "notes": ["The crystal is taken as perfectly ordered, and any mixing of its elements on one kind of site, as in a solid solution, would usually lower the conductivity, and greatly if their masses differ widely.", "The conductivity is a mean over directions, for the perfect lattice as it is at 0 K, whether or not that survives to this temperature.", "The force constants were fitted to the forces in 108 randomly displaced supercells, without the long-range forces of Born charges, which need a gap.", "In r²SCAN the crystal has no gap, or one of under 0.1 eV. Heat that electrons carry, which is most of a good metal's, is left out, and so is their scattering of phonons. In our test, InAs, InSb and black phosphorus, whose calculated gaps are under 0.1 eV, came within 13% of their measured conductivities. Cu, TiC and θ-TaN came within 15% of the lattice's part in published calculations that have that scattering, but W was 4 times as high. Al was about 2 to 3.5 times as high as published even without it. TiN, HfN, TaC and NbC, which were checked for their high values, were 4 to 9 times as high as published lattice parts.", "The strongest bonds set the cubic forces' share, which says little of a loosely held atom.", "The carriers' medians are weighted by the heat that each mode carries, and that of the free path needn't be the product of the other two. These medians follow whichever modes still carry the heat, so more scattering can raise them.", "Branches are counted from the lowest at each wavevector.", "The phonons' mesh has 2,023 wavevectors, and a listed mode's share of the heat is that of all its equivalent wavevectors together. The modes nearest Γ also stand for the longer waves that the mesh misses, so their shares, and those of the lowest frequencies, depend on the mesh. The four-phonon rates are sampled at random, so the lifetime and share of a mode that is scattered mostly that way can be far off.", "Tunnelling between branches is in the conductivity, and is left out of the shares of the heat and of the medians.", "The grains' walls are taken to scatter every phonon. The values by axis within one grain have the bulk crystal's tunnelling.", "The heat capacity and the diffusivity too are the vibrations' alone.", "The supercells' electrons are smeared by 0.2 eV, which weakens any anomaly that comes from the Fermi surface.", "Wavevectors q are in the reciprocal axes of the conventional cell."], "caution": "Some of these results are doubtful; see the notes after them.", "values": {"conductivity_W_per_m_K": 4.5, "conductivity_by_axis_W_per_m_K": {"a": 4.8, "b": 4.8, "c": 3.9}, "isotopically_pure_conductivity_W_per_m_K": 4.5, "conductivity_in_100_nm_grains_W_per_m_K": 3.7, "conductivity_by_axis_within_one_100_nm_grain_W_per_m_K": {"a": 4.1, "b": 4.1, "c": 2.9}, "frequency_below_which_heat_is_carried_in_100_nm_grains_cm-1": {"50%": 115, "90%": 351}, "percent_of_heat_by_the_lowest_three_branches_in_100_nm_grains": 60, "lattice_thermal_diffusivity_mm2_per_s": 1.4, "isochoric_heat_capacity_MJ_per_m3_K": 3.13, "heat_carriers": {"median_free_path_nm": 6.1, "median_speed_km_per_s": 3.2, "median_lifetime_ps": 2.0, "percent_of_heat_capacity_that_carries_half_the_heat": 2.7}, "frequency_below_which_heat_is_carried_cm-1": {"50%": 97, "90%": 324}, "percent_of_heat_by_frequency_cm-1": {"0 to 50": 22, "50 to 100": 28, "100 to 150": 18, "150 to 200": 10, "200 to 250": 5, "250 to 300": 4, "300 to 350": 4, "350 to 400": 4, "over 400": 4}, "percent_of_heat_by_branch": {"1": 13, "2": 27, "3": 27, "4": 4, "5": 4, "6": 2, "7 to 18": 23}, "modes_that_carry_the_most_heat": [{"branch": 3, "at": "q = (1/17, 0, 0)", "equivalent_wavevectors": 4, "frequency_cm-1": 40, "speed_km_per_s": 6.0, "lifetime_ps": 24, "percent_of_heat": 4.1}, {"branch": 3, "at": "q = (1/17, 0, 1/7)", "equivalent_wavevectors": 8, "frequency_cm-1": 62, "speed_km_per_s": 6.7, "lifetime_ps": 9.3, "percent_of_heat": 3.5}, {"branch": 2, "at": "q = (1/17, 0, 1/7)", "equivalent_wavevectors": 8, "frequency_cm-1": 37, "speed_km_per_s": 3.9, "lifetime_ps": 22, "percent_of_heat": 2.7}, {"branch": 3, "at": "q = (0, 0, 1/7)", "equivalent_wavevectors": 2, "frequency_cm-1": 48, "speed_km_per_s": 7.3, "lifetime_ps": 20, "percent_of_heat": 2.7}, {"branch": 2, "at": "q = (1/17, 0, 0)", "equivalent_wavevectors": 4, "frequency_cm-1": 27, "speed_km_per_s": 4.4, "lifetime_ps": 24, "percent_of_heat": 2.3}, {"branch": 1, "at": "q = (1/17, 1/17, 0)", "equivalent_wavevectors": 4, "frequency_cm-1": 36, "speed_km_per_s": 3.5, "lifetime_ps": 37, "percent_of_heat": 1.9}, {"branch": 2, "at": "q = (1/17, 1/17, 1/7)", "equivalent_wavevectors": 8, "frequency_cm-1": 45, "speed_km_per_s": 3.6, "lifetime_ps": 18, "percent_of_heat": 1.7}, {"branch": 3, "at": "q = (1/17, 1/17, 1/7)", "equivalent_wavevectors": 8, "frequency_cm-1": 70, "speed_km_per_s": 6.2, "lifetime_ps": 5.6, "percent_of_heat": 1.6}], "heat_capacity_weighted_anharmonic_linewidth_percent_of_frequency": 4.3, "cubic_forces_at_classical_thermal_displacements_percent_of_harmonic": 23, "four_phonon_percent_of_heat_carrying_phonons_scattering": 18, "tunnelling_percent_of_conductivity": 7}, "structure": {"origin_choice": 2, "cell": {"a": 3.176, "c": 7.443}, "sites": [["Mg", "2c", 0.25, 0.25, 0.1271], ["Ga", "2c", 0.25, 0.25, 0.5909], ["N", "2c", 0.25, 0.25, 0.8401]], "relaxed_in": "r²SCAN", "starting_structure": "a guess, made by putting other elements into another crystal's structure, and relaxing or resizing it with learned potentials"}, "ground_state": {"method": "r²SCAN", "program": "dft", "energy_above_hull_meV_per_atom": 70, "magnetic_order": "none"}, "notes_on_the_results": {"notes": ["The conductivity would be 25% higher without four-phonon scattering, and 3% lower in the relaxation-time approximation.", "Our own correction for the longest sound waves, which phono3py's mesh samples poorly, gives 9% of the conductivity.", "Tunnelling isn't calculated again for the mean values without four-phonon scattering, with one isotope of each element and in grains, but is held at 0.31 W/(m K).", "By the fitted force constants, the lowest optical mode at Γ is 139 cm⁻¹, moving the atoms mostly perpendicular to c, with 46% of its kinetic energy on Mg, 35% on Ga and 18% on N; and the lowest mode of the waves that double the cell, at M, is 27 cm⁻¹, moving the atoms mostly perpendicular to c, with 99% of its kinetic energy on Ga. Under 40 cm⁻¹ the fit can be off by tens of cm⁻¹, and can hide a weak instability. But a separate calculation by frozen waves gave 4 cm⁻¹ for the lowest mode of the waves that double the cell. So at least one of the two calculations is off there, and the conductivity may be too.", "At 600 K its phonons are strongly damped. Heat then also shifts their frequencies, which is left out, and can change the value by a third or more.", "In its harmonic spectrum, by frozen waves, a mode at Γ or on the zone's boundary is too soft, beside the calculation's noise, to be sure of its frequency or that it's real."]}, "run_times": {"this_property": ["Drawing of randomly displaced supercells: 1 s on 4 vCPUs (AMD EPYC).", "r²SCAN single point, 112 runs: from 10 s (18 atoms, 96 k-points) to 59 s (30 atoms, 132 k-points) on 16 vCPUs (AMD EPYC), summing to 46 min.", "phono3py and FourPhonon, phonon Boltzmann transport with three-phonon scattering and randomly sampled four-phonon processes, after a fit of force constants to given forces (6 atoms, 2,023 three-phonon q-points): 3.4 min on 16 vCPUs (Intel Xeon).", "Together these used 13 vCPU-hours."]}}